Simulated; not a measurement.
{"formula": "V2O5", "space_group": "C2/m", "property": "elastic stiffness", "method": {"name": "r²SCAN, from the stresses under strains of about 1% with the atoms relaxed, at 0 K", "program": "dft", "known_error": "In our tests of r²SCAN on semiconductors and insulators without moments, the bulk modulus was typically 6% from the measured one (167 crystals), and the shear modulus 4%, mostly too high (57)."}, "notes": ["The constants are the independent ones, in Voigt's notation, with x along a and y in the plane of a and b.", "The first three moduli are a polycrystal's, as Hill's means of Reuss's and Voigt's bounds, and they give the sound speeds and the Debye temperature. The hydrostatic bulk modulus is a single crystal's, in the limit of zero pressure. The minimum conductivity is Cahill's estimate of what vibrations alone would carry in the same solid fully disordered, at high temperature, and isn't the crystal's.", "An elastically stable crystal can still have unstable vibrations.", "The remaining notes are on the crystal's structure and ground state.", "The gap in r²SCAN is typically 20 to 30% too narrow, by our tests."], "caution": "Some of these results are doubtful; see the notes after them.", "structure": {"cell": {"a": 15.451, "b": 3.565, "c": 10.154, "beta": 110.54}, "sites": [["V", "4i", 0.1171, 0, 0.1145], ["V", "4i", 0.2907, 0, 0.414], ["V", "4i", 0.3398, 0, 0.1114], ["O", "2a", 0, 0, 0], ["O", "4i", 0.1123, 0, 0.2672], ["O", "4i", 0.1825, 0, 0.9438], ["O", "4i", 0.2439, 0, 0.5744], ["O", "4i", 0.2672, 0, 0.2235], ["O", "4i", 0.3637, 0, 0.9258], ["O", "4i", 0.3978, 0, 0.4792], ["O", "4i", 0.4404, 0, 0.2202]], "relaxed_in": "r²SCAN", "starting_structure": "a calculated one from the Materials Project"}, "values": {"bulk_modulus_GPa": 63.6, "shear_modulus_GPa": 37.3, "young_modulus_GPa": 93.6, "poisson_ratio": 0.25, "elastically_stable": true, "elastic_constants_GPa": {"C11": 64.1, "C12": 46.7, "C13": 25.4, "C22": 259, "C23": 65.5, "C33": 107, "C44": 41.1, "C55": 30.8, "C66": 40.4, "C15": -1.4, "C25": -20.7, "C35": -23.6, "C46": -9.5}, "density_g_per_cm3": 3.46, "hydrostatic_bulk_modulus_GPa": 48.9, "bulk_modulus_bounds_GPa": [48.9, 78.4], "shear_modulus_bounds_GPa": [32.6, 42.0], "universal_anisotropy_index": 2.0, "bulk_over_shear_modulus": 1.71, "young_moduli_along_x_y_z_GPa": [52.6, 200, 74.8], "linear_compressibilities_along_x_y_z_per_TPa": [12.6, 0.17, 7.71], "longitudinal_sound_speed_km_per_s": 5.72, "transverse_sound_speed_km_per_s": 3.28, "mean_sound_speed_km_per_s": 3.65, "debye_temperature_K": 468, "minimum_lattice_thermal_conductivity_W_per_m_K": 1.3}, "measured": ["Measured on V2O5 (Pmmn): bulk modulus 50 GPa.", "Measured on V2O5 (Pmmn): density 3.4 g/cm³ (given as relative density).", "Measured on V2O5 (orthorhombic, Pmmn): density 3.352 g/cm³ (298 K)."], "ground_state": {"method": "r²SCAN", "program": "dft", "energy_above_hull_meV_per_atom": 35, "magnetic_order": "none"}, "notes_on_the_results": {"notes": ["The crystal is so anisotropic that its polycrystal's bulk modulus, and what follows from that, is only a rough guide.", "The remaining notes are on the crystal's structure and ground state.", "The crystal lies 35 meV per atom above another structure of this formula, one from our own calculations in space group P4/n.", "Another structure of this formula, a measured one (COD 2020756) in space group Pmmn, lies 23 meV per atom below the crystal."]}, "run_times": {"this_property": ["r²SCAN relaxation in a fixed cell for the elastic constants, 9 runs (21 atoms, 81 k-points): from 12 s (2 steps) to 28 s (6 steps) on 16 vCPUs (AMD EPYC), summing to 3.0 min."]}}